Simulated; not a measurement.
{"formula": "Tl3VSe4", "space_group": "I-43m", "property": "point defect", "of": {"defect": "interstitial V"}, "method": {"name": "r²SCAN+rVV10 supercell at one k-point, searched from several starting structures in PBEsol, corrected for its size, and set against HSE06's band edges", "program": "VASP 6.6.1, with our DFT code for the band edges and the permittivity, and pydefect 0.10.1 for the correction"}, "notes": ["Charges from +5 to −3 were calculated, in a supercell of 48 atoms whose images lie 10.9 Å apart. There, at one mean-value k-point, away from Γ, VASP relaxed 43 defect structures with PBEsol, and then, with r²SCAN+rVV10, the best at each charge that the defect held. A relaxation stops, often at its first step in the second functional, once it is predicted to gain under 4 meV more in the first or 8 meV in the second, and that gain is counted. One that runs out of steps may have up to 50 meV left. The size correction (after Kumagai and Oba) uses a static permittivity of 21.", "Only its likeliest places were calculated, so a lower one may have been missed. Only the nearest neighbours are listed, so longer bonds may be left out.", "The remaining notes are on the crystal's structure and ground state.", "The gap in r²SCAN+rVV10 is typically 20 to 30% too narrow, by our tests."], "caution": "Some of these results are doubtful; see the notes after them.", "structure": {"cell": {"a": 7.729}, "sites": [["Tl", "6b", 0, 0.5, 0.5], ["V", "2a", 0, 0, 0], ["Se", "8c", 0.1703, 0.1703, 0.1703]], "relaxed_in": "r²SCAN+rVV10", "starting_structure": "a calculated one from the Materials Project"}, "values": {"stable_charges": null, "transition_levels": null, "formation_energy_with_fermi_level_at_valence_band_top_eV": null, "formation_energy_with_fermi_level_in_mid_gap_eV": null}, "ground_state": {"method": "r²SCAN+rVV10", "program": "our DFT code", "energy_above_hull_meV_per_atom": 0, "magnetic_order": "none"}, "notes_on_the_results": {"notes": ["The band edges are HSE06's, by our DFT code, 2.3 eV apart. Aligned by the mean electrostatic potential, HSE06's valence-band top lies 0.17 eV below r²SCAN+rVV10's, and its conduction-band bottom 0.37 eV above r²SCAN+rVV10's, whose gap is 1.76 eV with the supercell's settings. These values leave out spin–orbit coupling, which narrows the ground state's gap by 0.02 eV. Unless it is said below, a deep level stays put while those edges move, so its depth changes by that edge's shift.", "The defect's levels aren't settled, since at a charge of +3 and −3 the whole cell rearranged. Started from the same rearrangement, the perfect supercell gains nothing that matters in PBEsol, so the rearrangement is the defect's own, and reaches too far for this cell.", "The study goes on without counting those runs of the defect, so none of the numbers below is settled. That leaves no calculated state at a charge of −3, though one there may be stable. It may lie far lower, so any formation energy below may be far too high, and any charge beyond those that were calculated is a guess. As the Fermi level rises through the gap, the defect's charge goes from +3 to +2, then +1, then 0, then −1. (+3/+2) lies 0.29 eV above the valence-band top and 2.02 eV below the conduction-band bottom. (+2/+1) lies 1.31 eV above the valence-band top and 1.00 eV below the conduction-band bottom. (+1/0) lies 1.51 eV above the valence-band top and 0.79 eV below the conduction-band bottom. (0/−1) lies 1.68 eV above the valence-band top and 0.62 eV below the conduction-band bottom. But one of the defect's orbitals is on the border between those that move with their band edge and those that don't, which leaves its acceptor level (between 1.68 and 2.30 eV above the valence-band top) unsettled.", "At a charge of +3, with two unpaired electrons and 69% of the atoms' spin on one V, it has 3 Se at 2.37 to 2.42 Å, 1 Tl at 2.69 Å and 1 V at 2.78 Å, and one Tl atom has moved 0.7 Å away from it. At a charge of +2, with three unpaired electrons and 79% of the atoms' spin on one V, it has 4 Se at 2.41 to 2.71 Å, 1 V at 2.62 Å and 1 Tl at 2.84 Å. At a charge of +1, with two unpaired electrons and 69% of the atoms' spin on one V, it has 4 Se at 2.42 to 2.59 Å, 1 V at 2.50 Å and 1 Tl at 2.92 Å. At a charge of 0, with one unpaired electron and 81% of the atoms' spin on two V, it has 4 Se at 2.44 to 2.64 Å, 1 V at 2.54 Å and 1 Tl at 2.95 Å. At a charge of −1, with four unpaired electrons and 73% of the atoms' spin on two V, it has 4 Se at 2.35 to 2.58 Å and 1 V at 2.53 Å.", "Formation energy, not settled: 2.22 eV with the Fermi level in mid-gap (−0.36 eV at the valence-band top and 2.12 eV at the conduction-band bottom), under the conditions of growth that favour the defect most, with a chemical potential, counted from the element at 0 K, of −1.68 eV for V, in equilibrium with solid Tl₂Se (structure by analogy) and solid V₃Se₄ from the Materials Project. Under the conditions that favour it least, it costs 1.15 eV more. Where the energy is below zero, the defect would form until it had moved the Fermi level.", "At a charge of +1 the defect can capture a hole from the valence-band top, which frees 1.31 eV. Its luminescence isn't settled, since its levels aren't, so these numbers are only for information. The atoms then move, by 5.0 amu^½ Å in mass-weighted distance, and give 0.32 eV to phonons, so the emission peaks at 0.99 eV. Of that relaxation, 0.12 eV is the correction for the cell's size, mostly for the ions' polarisation beyond it. The motion and its forces are only those within the cell. By the forces that set off that motion, the phonons' mean energy is 23 meV, and so the Huang–Rhys factor is 14. That makes the band 0.20 eV wide at half its height in the cold, and 0.31 eV at 300 K. The two states' parabolas cross 0.78 eV up, which is the classical barrier to capture without light. Any error in HSE06's gap passes into these energies.", "At a charge of +5, +4, +3, +2, −1 and −3 at least one starting structure didn't settle, or rearranged the whole cell, and is left out. Where V has a partly filled d or f shell, its levels are less sure, since r²SCAN misplaces such a shell. That near the valence-band top, and at so high a charge, (+3/+2) may not lie in the gap at all, given the error of the correction for the cell's size.", "These further numbers aren't settled. States at a charge of +3 and −3 aren't counted, since the whole cell rearranged. If they are counted, then by r²SCAN+rVV10's own states, at +5, +4, +3, +2, +1, 0, −1, −2 and −3, (+3/+2) lies 0.40 eV above the valence-band top, and the uncounted state at a charge of −3 misses being stable by 1.69 eV. A carrier in a wide orbital is counted from its band edge there, and moves with it from r²SCAN to HSE06. The energy of so spread an electron depends on the cell. At its one k-point, the perfect crystal's lowest empty level lies 0.05 eV above the conduction-band bottom."], "on_the_method": {"known_error": "This sort of defect wasn't checked systematically, but donors' levels deeper than 0.1 eV were 0.4 eV from measured ones on average, and anion vacancies' 0.6 eV; formation energies were 0.5 eV off for Schottky and Frenkel pairs, nearly all in halides, and a like calculation of neutral oxygen vacancies was 0.8 eV off."}}, "run_times": {"this_property": ["Our DFT code, r²SCAN single point, 2 runs (8 atoms): 6 s (4×4×4 k-mesh) and 10 s (6×6×6 k-mesh) on 4 vCPUs (AMD EPYC).", "Our DFT code, r²SCAN single point with band energies, 2 runs (8 atoms, 4×4×4 k-mesh): 10 s (bands at 19 k-points) and 11 s (bands at 7 k-points) on 4 vCPUs (AMD EPYC).", "Our DFT code, HSE06 single point (8 atoms, 4×4×4 k-mesh): 25 s on 16 vCPUs (Intel Xeon).", "Our DFT code, r²SCAN single point with band energies (8 atoms, 5×5×5 k-mesh, bands at 4 k-points): 14 s on 4 vCPUs (Intel Xeon).", "Our DFT code, r²SCAN DFPT Γ-point phonons, permittivity and Born charges with their ground state (8 atoms, 4×4×4 k-mesh, further k-points of its own for the field's response): 1.7 min on 4 vCPUs (Intel Xeon).", "pydefect, finite-size charge corrections, 54 runs: 1 to 3 s each on 4 vCPUs, summing to 1.7 min.", "Its runs, timed or not, include those on the perfect crystal, and any on an element, but not those behind its hull of competing phases."]}}